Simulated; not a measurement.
{"formula": "LaInWO6", "space_group": "P-31c", "property": "refractive index and optical absorption", "method": {"name": "r²SCAN by independent particles, moved to HSE06's gap, without excitons, local fields, phonons or spin–orbit coupling", "program": "dft", "known_error": "In our tests on 54 crystals with direct gaps over 1.2 eV, it missed the refractive index measured below the gap by 3% on average, while Abbe numbers were about a quarter too high, and absorption near the edge was often only half the measured."}, "notes": ["If p, d or f levels of W form a band edge, spin–orbit coupling mixes them, which can brighten a weak or forbidden transition, though not one that parity forbids, and can shrink the spread between polarisations. r²SCAN misplaces the f levels of La, so the transitions from or to them are unreliable.", "The onsets share the error of HSE06's gap. In our tests on 35 oxides of early transition metals to which it gave over 4 eV, HSE06's gap was always wider than the measured one, mostly an edge of absorption, by 1.0 eV on average.", "The remaining notes are on the crystal's structure and ground state.", "In a wide-gap oxide of Ti, V, Nb, Ta, Mo or W, the gap in r²SCAN is typically 0 to 15% below the measured edge of absorption, by our tests."], "caution": "Some of these results are doubtful; see the notes after them.", "values": {"refractive_index_at_long_wavelengths": 2.09, "electronic_permittivity": 4.36, "refractive_index_at_589_nm": 2.15, "refractive_index_at_589_nm_by_polarisation": {"across c": 2.18, "along c": 2.1}, "birefringence_at_long_wavelengths": 0.068, "birefringence_at_589_nm": 0.075, "abbe_number": 23, "onset_of_direct_absorption_at_1_per_μm_eV": 4.32, "onset_above_band_gap_eV": 0.17, "onset_of_direct_absorption_at_10_per_μm_eV": 4.67, "direct_absorption_at_589_nm_per_μm": 0, "efficiency_of_an_ideal_solar_cell_0.5_μm_thick_by_direct_absorption_percent": 0.0}, "structure": {"cell": {"a": 5.408, "c": 10.158}, "sites": [["La", "2b", 0, 0, 0], ["In", "2c", "1/3", "2/3", 0.25], ["W", "2d", "2/3", "1/3", 0.25], ["O", "12i", 0.0318, 0.3835, 0.6419]], "relaxed_in": "r²SCAN", "starting_structure": "a calculated one from the Alexandria database"}, "ground_state": {"method": "r²SCAN", "program": "dft", "energy_above_hull_meV_per_atom": 97, "magnetic_order": "none"}, "notes_on_the_results": {"notes": ["Every transition is moved up by 1.01 eV, which makes the least direct gap 4.22 eV, as in HSE06. The band gap in HSE06 is 4.15 eV, and without phonons nothing is absorbed between the two.", "The transition across r²SCAN's least direct gap, at Γ, is weak: its Kane energy 2|p|²/m is 0.38 eV, as a mean over polarisations (0.57 across c and 0.00 along c). That is summed over the 2 transitions within about 0.03 eV of the lowest. The first transition at that point whose mean Kane energy is 1 eV or more lies 0.43 eV higher.", "Some polarisation reaches 1 per μm at 4.28 eV, and at 4.56 eV all of them do, a spread of 0.29 eV. By axis, it is first reached at 4.28 eV across c and 4.56 eV along c.", "Up to 11 eV, the mean ε₂, smoothed, has peaks of 7.0 at 5.7 eV, 3.0 at 7.1 eV, 3.9 at 8.5 eV and 3.8 at 9.5 eV.", "Spin–orbit coupling, which is left out, narrows the least direct gap by 0.06 eV, and may move the onsets by as much."]}, "run_times": {"this_property": ["HSE06 single point with band energies (18 atoms, 32 k-points, bands at 1 k-point): 25 s on 16 vCPUs (AMD EPYC).", "r²SCAN single point with independent-particle optics, 2 runs (18 atoms, 75 k-points): 14 s (1 k-point for the optics, 63 empty bands) and 11 min (89 empty bands) on 4 vCPUs (AMD EPYC).", "Together these used 52 vCPU-minutes."]}}